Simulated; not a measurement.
{"formula": "ZnIn2SnSb4", "space_group": "I-42m", "property": "phonon spectrum", "method": {"name": "harmonic phonons by finite displacements in r²SCAN+rVV10", "program": "The DFT code for the forces and phonopy 4.13 for the interpolation, with our own scripts for the force constants and sums", "known_error": "In our tests of r²SCAN on insulators without moments, the highest optical frequency at Γ, without any longitudinal shift, was typically 1.3% from the measured one (91 crystals) and the entropy at 298 K 1.2% (62), with nine in ten within about 6 and 4%, but one soft polar mode was 30% too low."}, "notes": ["The force constants are from frozen waves at 4 distinct wavevectors, on a superlattice that is at least 12 Å across.", "The band gap in r²SCAN+rVV10 is too small for Born charges, so the LO–TO splitting is left out near Γ, and the top of each band of modes may be too low. So may the highest frequency, and any gap between the bands may be too wide or not be real.", "The sums over the modes are given whether or not the crystal survives to each temperature, and leave out anharmonicity and thermal expansion.", "An instability between the calculated wavevectors could be missed, as could a weak one to a uniform strain.", "The Debye temperature is that of a Debye spectrum with the same mean frequency, and can lie far from the usual one, which rests on the sound waves.", "The dispersion's lines are in the reciprocal axes of the conventional cell, and run from Γ up to the wave that doubles the primitive cell. A point with * is interpolated, which is least sure for the lowest branches, and can make a real mode imaginary. Without the LO–TO splitting, its longitudinal modes may be too low at ζ = 0, and any interpolated point is less sure.", "Wavevectors q are in the reciprocal axes of the conventional cell.", "The values leave out spin–orbit coupling.", "The remaining notes are on the crystal's structure and ground state.", "With spin–orbit coupling a gap in r²SCAN+rVV10 is usually too narrow, so it needn't be nearer the real one than the gap without."], "caution": "Some of these results are doubtful; see the notes after them.", "structure": {"cell": {"a": 6.397, "c": 12.844}, "sites": [["Zn", "2a", 0, 0, 0], ["In", "4d", 0, 0.5, 0.25], ["Sn", "2b", 0, 0, 0.5], ["Sb", "8i", 0.2374, 0.2374, 0.12]], "relaxed_in": "r²SCAN+rVV10", "starting_structure": "a calculated one, made by putting other elements into a structure from the Materials Project or the Crystallography Open Database and relaxing it with the learned potential PET-OMat"}, "values": {"has_imaginary_modes": false, "highest_frequency_cm-1": 195, "optical_frequencies_at_gamma_cm-1": [42, 42, 56, 64, 64, 64, 130, 135, 143, 143, 148, 161, 176, 176, 178, 179, 179, 186, 187, 187, 192], "frequencies_at_zone_boundary_cm-1": {"q = (1/2, 1/2, 0)": [33, 33, 35, 36, 41, 45, 61, 63, 106, 109, 133, 136, 160, 162, 166, 166, 175, 178, 179, 182, 182, 184, 190, 193], "q = (0, 0, 1)": [38, 38, 39, 41, 41, 44, 44, 48, 86, 90, 144, 150, 160, 160, 174, 174, 175, 180, 180, 180, 183, 183, 186, 195], "q = (1/2, 0, 1/2)": [42, 44, 49, 50, 52, 53, 65, 66, 87, 96, 122, 124, 151, 153, 173, 173, 175, 180, 180, 180, 184, 187, 188, 190]}, "dispersion_cm-1": {"(ζ, 0, 0)": {"ζ = 0": [0, 0, 0, 42, 42, 56, 64, 64, 64, 130, 135, 143, 143, 148, 161, 176, 176, 178, 179, 179, 186, 187, 187, 192], "ζ = 1/4*": [24, 29, 42, 48, 51, 52, 55, 64, 68, 121, 125, 140, 151, 153, 153, 175, 177, 178, 181, 181, 185, 186, 188, 191], "ζ = 1/2*": [41, 45, 46, 47, 53, 60, 63, 65, 84, 105, 109, 133, 144, 163, 164, 174, 178, 180, 181, 182, 184, 184, 189, 189], "ζ = 3/4*": [43, 44, 45, 46, 46, 49, 52, 54, 89, 94, 123, 140, 153, 172, 172, 174, 176, 178, 180, 180, 183, 186, 187, 190], "ζ = 1": [38, 38, 39, 41, 41, 44, 44, 48, 86, 90, 144, 150, 160, 160, 174, 174, 175, 180, 180, 180, 183, 183, 186, 195]}, "(ζ, ζ, 0)": {"ζ = 0": [0, 0, 0, 42, 42, 56, 64, 64, 64, 130, 135, 143, 143, 148, 161, 176, 176, 178, 179, 179, 186, 187, 187, 192], "ζ = 1/8*": [16, 19, 33, 43, 50, 52, 57, 63, 68, 125, 130, 143, 148, 149, 156, 176, 176, 179, 179, 181, 186, 187, 187, 192], "ζ = 1/4*": [28, 38, 44, 46, 47, 57, 60, 61, 67, 124, 128, 134, 150, 155, 156, 175, 176, 180, 180, 181, 185, 186, 188, 191], "ζ = 3/8*": [35, 38, 38, 42, 46, 46, 53, 65, 88, 123, 129, 133, 153, 160, 163, 174, 175, 178, 180, 182, 183, 185, 190, 192], "ζ = 1/2": [33, 33, 35, 36, 41, 45, 61, 63, 106, 109, 133, 136, 160, 162, 166, 166, 175, 178, 179, 182, 182, 184, 190, 193]}, "(0, 0, ζ)": {"ζ = 0": [0, 0, 0, 42, 42, 56, 64, 64, 64, 130, 135, 143, 143, 148, 161, 176, 176, 178, 179, 179, 186, 187, 187, 192], "ζ = 1/4*": [13, 13, 23, 43, 43, 53, 60, 60, 62, 132, 137, 139, 146, 146, 168, 176, 176, 178, 179, 179, 185, 187, 187, 193], "ζ = 1/2*": [24, 24, 44, 44, 46, 47, 53, 53, 56, 123, 137, 142, 152, 152, 175, 175, 176, 179, 180, 180, 184, 185, 185, 193], "ζ = 3/4*": [34, 34, 42, 43, 43, 47, 47, 50, 68, 107, 142, 147, 157, 157, 174, 174, 175, 180, 180, 181, 184, 184, 184, 194], "ζ = 1": [38, 38, 39, 41, 41, 44, 44, 48, 86, 90, 144, 150, 160, 160, 174, 174, 175, 180, 180, 180, 183, 183, 186, 195]}}, "density_of_states": {"bin_width_cm-1": 10, "percent_of_modes": [0, 0, 1, 5, 14, 8, 5, 1, 1, 1, 2, 3, 6, 2, 1, 5, 5, 16, 19, 3]}, "mean_frequency_cm-1": 123, "mean_frequency_by_element_cm-1": {"Zn": 137, "In": 116, "Sn": 124, "Sb": 122}, "debye_temperature_of_the_mean_frequency_K": 236, "widest_gap_cm-1": 0, "zero_point_energy_meV_per_atom": 22.8, "vibrational_free_energy_meV_per_atom": {"50 K": 21, "100 K": 14, "200 K": -13, "298 K": -52, "600 K": -214, "1000 K": -490}, "vibrational_entropy_J_per_K_mol_atoms": {"50 K": 7.9, "100 K": 18.3, "200 K": 33.1, "298 K": 42.5, "600 K": 59.6, "1000 K": 72.3}, "isochoric_heat_capacity_J_per_K_mol_atoms": {"50 K": 11.0, "100 K": 18.8, "200 K": 23.1, "298 K": 24.1, "600 K": 24.7, "1000 K": 24.9}, "isochoric_specific_heat_at_298_K_J_per_g_K": 0.214, "mean_on_site_force_constant_N_per_m": {"Zn": 85, "In": 116, "Sn": 133, "Sb": 132}, "rms_displacement_along_one_axis_at_298_K_Å": {"Zn": 0.131, "In": 0.124, "Sn": 0.114, "Sb": 0.113}, "rms_displacement_along_one_axis_at_0_K_Å": {"Zn": 0.051, "In": 0.043, "Sn": 0.041, "Sb": 0.041}, "rms_displacement_by_axis_at_298_K_Å": {"Zn": {"c": 0.13, "perpendicular to c": 0.131}, "In": {"c": 0.123, "perpendicular to c": 0.124}, "Sn": {"c": 0.113, "perpendicular to c": 0.114}, "Sb": {"c": 0.113, "perpendicular to c": 0.113}}}, "ground_state": {"method": "r²SCAN+rVV10", "program": "dft", "energy_above_hull_meV_per_atom": 5, "magnetic_order": "none"}, "notes_on_the_results": {"notes": ["With so small a gap the electrons are smeared by 0.15 eV, as a metal's are, which can put some of them across it.", "The zone's boundary is listed only where a wave doubles the cell. The softest mode there has 52% of its kinetic energy on In and 48% on Sb, and moves the atoms mostly perpendicular to c.", "The spectrum has no gap wider than 6 cm⁻¹.", "The remaining notes are on the crystal's structure and ground state.", "In r²SCAN+rVV10, a gap as narrow as this crystal's is often half the real one, or less."]}, "run_times": {"this_property": ["r²SCAN+rVV10 single point (8 atoms, 8×8×8 k-mesh): 30 s on 4 vCPUs (AMD EPYC).", "r²SCAN+rVV10 single point, 34 runs: from 22 s (8 atoms, 8×8×8 k-mesh) to 2.9 min (16 atoms, 256 k-points) on 16 vCPUs (AMD EPYC), summing to 40 min.", "phonopy, phonon spectrum and thermal properties from given force constants (8 atoms): 2 s on 4 vCPUs (AMD EPYC).", "phonopy, phonon density of states from given force constants (8 atoms): 2 s on 4 vCPUs (AMD EPYC).", "phonopy, phonon dispersion from given force constants (8 atoms): 1 s on 4 vCPUs (AMD EPYC).", "Together these used 11 vCPU-hours."]}}